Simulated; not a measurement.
{"film": "TiSi2", "face": "C49-TiSi₂(021)", "precursor": "TiBr4", "co_reactants": ["SiH4"], "about": "A calculated cycle of thermal atomic layer deposition (ALD), in growth on one face of the film itself, so it says nothing of nucleation on another material. Its values are calculated, and use a measurement only where they say so. The precursor and the process may never have been tried, and volatility wasn't calculated. * marks an adsorbed species, (g) a gas and (s) a solid. Formulas show which atoms are joined, and no multiple bonds.", "caveat": "In rev-vdW-DF2's tests of this slab with Cl, CO and an adatom, a finer k-mesh than the energies' moved an energy of adsorption by up to 0.010 eV (0.7%), a wider cell (where the site was the same) by 0.01 eV (0.8%), and more held layers by 0.04 eV (3.3%), where the percentages are of those energies' mean size. By rev-vdW-DF2's static energies this ending would take up more Si even at the film's Si-poor limit, so a lone fragment here binds to a face that would probably be partly covered. The solid TiSi2 of a cycle's reactions is the usual form, against which this one's static energy is -0.015 eV an atom in rev-vdW-DF2. The film is taken to be this form of the crystal, though it may grow in another, or be amorphous.", "series": ["Thermal ALD on C49-TiSi₂(021) with SiH4, in which the metal's precursor changes", "Thermal ALD on C49-TiSi₂(021) from TiBr4, in which the co-reactant changes", "Thermal ALD from TiBr4 and SiH4, in which the film or its face changes"], "conditions": "TiBr4 at 10 Pa for 2 s, then SiH4 at 100 Pa for 10 s, each followed by 5 s in vacuum.", "method": {"slab": "The slab was cut from the crystal at rev-vdW-DF2's lattice (a = 3.537, b = 13.585, c = 3.572 Å), and is 8.6 Å thick, with its lowest 56% of atoms held and Si outermost. In rev-vdW-DF2 it had the lowest surface energy, by only 0.1%, of 34 endings of 9 low-index faces that aren't polar, each in its smallest cell, at chemical potentials midway between those of the film's equilibria with its two neighbouring solids.", "dft": "Plane-wave PAW DFT in our DFT code. Each adsorbed fragment and each step was calculated alone on a slab about 11 to 14 Å wide. Learned potentials proposed poses and paths, and rev-vdW-DF2 gave the structures and the adsorbates' harmonic vibrations. r²SCAN+rVV10, optB88-vdW and RPBE are single points on those. optB88-vdW is close kin to rev-vdW-DF2, so their agreement shows little. RPBE has no dispersion, and can leave a molecule unbound on those structures, which acts as a false barrier to its landing, so its kinetics means little for bulky precursors.", "network": "The steps were listed by rule: the loss of each ligand, the scissions of small fragments, chosen transfers of H and of ligands, and the ways to volatile products. A step outside that list may be faster. A metal complex or silane that any of our cycles doses is taken only in the pose in which it lands, even where a step makes it on the face. Some have a form that is lower by 0.2 to about 2 eV, so such a step can be far too slow.", "rates": "Harmonic transition-state theory, on the adsorbates' own modes less a saddle's lowest, with those under 50 cm⁻¹ raised to that, and ideal gases with their full entropy. There's no tunnelling, and equivalent paths count once. Diffusion and a molecule's landing in its adsorbed state are assumed to have no barrier. An atom joins or leaves a solid, with no barrier, as a bare adatom. On a flat face a lone one usually lies well above the solid, so the last ligand may leave more easily at a real step or island. A metal atom can also do so with one of the face's O, as at a kink, and in a further run with one halogen. Either can give etching, which may or may not be real. Where DFT's layers of a compound film's own elements, or of Al or Zn, gather into islands, atoms also pass straight between those and the solids, which can speed etching as well as growth, though a step's values are a lone adatom's. Other atoms first have to leave theirs.", "simulation": "Our own mean-field rate equations, with 15 sites a nm² and nothing fitted to measurements, ran from the clean face for up to 100 cycles. Residues can go on building up for thousands, so even a growth that isn't marked as still changing may later fall, or stop. By-products never return, one with a metal, Si or B but no C or H leaves no faster than its vapour pressure in that functional allows (where it isn't also a reactant, and the calculated solids and 100 Pa of O2 can make it up; RPBE's is often many powers of ten above the others', and can give false etching), and the face keeps its structure. In a cycle, residues stay on top and block the face, and a solid that their chemical potentials favour is only noted. The precursor was also run by itself, on the steps that all its cycles on this face share, and once more with its metal's carbides, nitrides, oxides and phosphides free to grow and one atomic layer of the film within reach. Any carbon of its own can also become graphite, with no barrier, in a third such run, and in no other. In those three its own O, and its N except on a nitride, are crowded as its other fragments are. No other solid has a surface of its own, so the model can miss the growth of an oxide that ends a real window. The cycles ended sooner only where they repeated exactly, or were very slow to integrate. Any others are marked as still changing if their deposit varied by over 5% plus 0.005 atoms a nm² in the last 30, unless they swing. A swing's mean can depend on the time steps. The metal and each calculated compound of the film's two elements can grow, with no barrier to nucleation or to mixing, though a bare metal atom reaches a compound only through its pure solid, and one atomic layer of the earlier film can react in each cycle, or in the whole of a reactant's run by itself. Many windows rest on that depth. Si or B that nothing takes up stays adsorbed, so its dose limits itself by assumption. Bare foreign adatoms that are under 1e-20 a site name no solid, unless the face also holds islands of them, or bare carbon chains.", "crowding": "A fragment's binding weakens as in DFT's layers of it, or of one with the same two or more atoms other than H, and steeply beyond the densest, which a small cell can make too sharp for a large ligand. Any other, and NH3, is raised by the layer's spreading pressure times its van der Waals footprint, and if it's volatile by at most its binding. Any attraction in DFT's layers is left out, unless single atoms gather into islands. A gas with a calculated vapour pressure counts as volatile above 1e-4 Pa, a sharp switch that can itself start or stop the growth. Only this cycle's own layers lend their curves, so another cycle on this face may crowd the same fragment differently. A molecule that may lie on top of the layer takes almost no room, so one that evaporates slowly can pile up past a layer. A metal complex's saddle is raised as its reactants are, and any other by the mean of its two sides. There are no hydrogen bonds between unlike species, so NH3 and H2O are hindered too much. In 5678 of our rev-vdW-DF2 calculations of a fragment or a saddle in a layer of another, made after this rule was chosen, the mean rise was 0.52 eV, and 0.80 eV by this rule, whose mean error was 0.50 eV (77% of the rises' mean size). 40% of those layers were of O, CO, Cl or F, and 75% on pure metals. A full layer can jam, since a step's products need their whole size in it, which can give a false lack of growth. Growth can be very sensitive to those sizes: making one residue 7% smaller cut one cycle's a hundredfold, and giving fragments that differ only in H their own sizes, in place of one, moved some onsets by over 200 K, in several functionals alike. The model also assumes that H crowds only H, that bare metal atoms crowd only each other, that a co-reactant's own O, N, halogen, Si, B, Al or Zn species crowd only each other (but for O beside a halide or oxide precursor), and that all the rest crowd each other. In DFT's layers those groups do crowd each other. The assumption stands in for a real layer's defects and for reactions on top of it, so the groups' amounts can add up to more than a real face holds. One further run has a single group."}, "checks_against_measurements": ["This model missed our pass mark against published processes (70% of each outcome right, and temperatures within 50 K, better than guessing their median and 75% in order). So did an earlier version, whose cases guided its changes. It ran at its own doses, on flat faces, and is fitted to no case, but wasn't built blind to any. Growth counted, self-limited or not, at any temperature that the paper tried, unless one foreign solid stayed favoured. The figures are rev-vdW-DF2's. Its new cases are too few for a pass. Of 6 processes that grew the metal, it grew it in 3, but all of those are just old cases with one more dose. In 6 that grew an oxide or a nitride, it grew no metal, but nothing else either. For 7 precursors, its temperatures of decomposition were a mean 219 K from the published ones (42% of the absolute temperature; +162 K with its sign), or 120 K (23%; +40 K) if their carbon can become graphite, against 85 K for guessing their median. Many of the published ones are only upper bounds, and one is disputed. On the old cases, which are no test of the changes, it grew the metal in 19 of the 24 that did (RPBE in 4, and rev-vdW-DF2 in 2 if every adsorbate crowds every other), and wrongly in 3 of the 11 that didn't. It was off by 78 K (16%; +58 K) in 18 lowest reported temperatures of growth, against 47 K for guessing, and by 267 K (50%; +255 K) in 8 of decomposition, or 126 K (24%; +37 K) with graphite, against 86 K. Temperatures outside 50 to 650 °C count as those ends, and without graphite 9 of the 15 precursors didn't decompose below 650 °C. Most of the processes that grew the metal burn the ligands of Ru, Rh or Ir, and none confirms the model's growth from a chloride, or of a silicide or an aluminide.", "The model also missed our pass mark on published processes for Co, Cu, Ni, Pt, W and four nitrides, with no silicide or aluminide among them. They were listed beforehand, but the model was then changed after runs on closely related cycles, and a few weren't calculated. In rev-vdW-DF2 it grew the metal in 13 of 15 that did (7 if every adsorbate crowds every other, and 4 in RPBE), though two of those were only a Cu precursor's own decomposition. The count stayed at 13 until more of nitrogen's steps were added, which made it 14, but that came after these results had been seen, so the gain is no test. It grew the metal in just 2 of 12 more that had been set aside as poorer tests. It grew a conducting nitride in 2 of 10 that did, and only from 450 °C. Of 28 that gave an oxide, another nitride or nothing, it wrongly grew the conductor in 11 (4 with that crowding), and nothing in 14. With O₂ or O₃ as the only co-reactant, all 12 processes of Co, Cu, Ni and W really gave oxides, but it gave the metal in 7. It was off by a mean 122 K (23% of the absolute temperature; +89 K with its sign) in 11 lowest reported temperatures of growth, most of all on the nitrides, against 79 K for guessing their median. In 11 temperatures of decomposition, many only bounds and none on Cu or Ni, it was off by 264 K (51%; +264 K), or 135 K (26%; +84 K) with graphite, against 66 K. Those figures count as 650 °C the 2 that didn't grow below that, and the 7 that didn't decompose (1 with graphite).", "Against the tabulated enthalpies of 26 whole reactions of 12 precursors (halides, carbonyls and RuO₄), for each molecule of precursor, the mean absolute error was 1.57 eV (47% of the mean size) in rev-vdW-DF2, 1.59 (47%) in r²SCAN+rVV10, 1.94 (57%) in optB88-vdW and 1.76 (52%) in RPBE. Every one was too far uphill in every method, so the methods' spread doesn't show this error. VASP repeated three of them in all but RPBE, and was a further 0.05 to 0.36 eV uphill (2% to 13% of the error). In rev-vdW-DF2, 93 differences between them of over 0.3 eV (5.1 on average) were 15% off, and 95% had the right sign. So rev-vdW-DF2 missed our pass mark (0.5 eV and 15%). For 3 that burn two precursors' ligands, the mean absolute error was 5.53 eV (8.9% of the mean size) in rev-vdW-DF2, 4.46 (7.1%) in r²SCAN+rVV10, 5.67 (9.1%) in optB88-vdW and 4.88 (7.8%) in RPBE. So rev-vdW-DF2 missed our pass mark (the same).", "Against 15 barriers of small molecules on Ru, Rh, Ir and NiAl, derived from measurements (three are those of functionals that match molecular beams, one of them RPBE), the mean absolute error was 0.41 eV (46% of the mean size) in rev-vdW-DF2, 0.50 (55%) in r²SCAN+rVV10, 0.35 (39%) in optB88-vdW and 0.16 (18%) in RPBE. On average rev-vdW-DF2 put the 7 from the gas 0.56 eV (77%) too low, the 5 splittings on the surface 0.29 eV (31%) too low and the 3 recombinations 0.28 eV (22%) too high. In rev-vdW-DF2, 29 differences between them of over 0.2 eV (0.87 on average) were 58% off, and 86% had the right sign. So rev-vdW-DF2 missed our pass mark (0.2 eV and 25%, with differences under 50% off and 85% right in sign). RPBE met it. Trends between faces are barely tested. No measured case had a halogen, a precursor or a large ligand, or was on Mo or a silicide.", "Against 9 binding energies of H, O and small molecules on Ru, Rh and Ir, derived from measurements, the mean absolute error was 0.33 eV (29% of the mean size) in rev-vdW-DF2, 0.49 (43%) in r²SCAN+rVV10, 0.33 (29%) in optB88-vdW and 0.29 (25%) in RPBE. In rev-vdW-DF2, all of them were too strong. RPBE's error is mostly that of NH₃ and two alkanes, which it binds too weakly or not at all. In rev-vdW-DF2, 7 differences between them of over 0.2 eV (0.61 on average) were 25% off, and 100% had the right sign. So rev-vdW-DF2 missed our pass mark (0.2 eV and 25%, with differences under 50% off and 85% right in sign). Trends between faces are barely tested. No measured case had a halogen, a precursor or a large ligand, or was on Mo or a compound."], "this_network": {"fragments": 25, "steps": {"with a saddle": 26, "with no saddle on their lowest proposed path": 3, "with an estimated top": 4, "dropped, since a fragment of theirs falls apart by itself": 1}, "layers": 6}, "how_steps_are_given": "Each functional's list is the reaction energy and the barrier (electronic, in eV), and log10 of the rate constant per second at 200, 300 and 400 °C. All are for the bare face, and count from reactants that lie apart, so crowding changes them. A rate is the constant times each reactant's coverage, and a landing's is for one site at its dose's pressure. The bonds and the prefactor are rev-vdW-DF2's, and the prefactor goes with the electronic barrier at 300 °C. The lists of fastest steps rank only scissions, chosen transfers and desorption, and not additions or most other reverse steps, which may be faster.", "cycle": {"simulation": "rev-vdW-DF2's at 325 °C", "outcome": "self-limited growth", "its last cycle's balance for each Ti atom, to two figures, without traces but with side reactions, which an endless supply of gas can make huge": "TiBr4(g) + 4 SiH4(g) → TiSi2(s) + 2 SiBr2(g) + 8 H2(g)", "route": "One closed route along that cycle's net flows, for one unit of TiSi2. Others run beside it, so its net reaction needn't be the balance.", "net": {"reaction": "TiBr4(g) + 4 SiH4(g) → TiSi2(s) + 2 SiBr2(g) + 8 H2(g)", "electronic energy, and free energy at 200, 300 and 400 °C with each gas at 1 bar, in eV": {"rev-vdW-DF2": [2.36, -0.72, -1.29, -1.88], "r²SCAN+rVV10": [3.25, 0.17, -0.41, -1.0], "optB88-vdW": [2.93, -0.15, -0.73, -1.32], "RPBE": [2.92, -0.16, -0.73, -1.32]}, "agreement": "The functionals agree on the sign at 300 °C, where they differ by up to 0.88 eV, or 111% of its mean size.", "by_other_methods": {"about": "Enthalpy at 298 K, partly from measurement. The gases and the solid's free atoms are in each method, in Gaussians, with rev-vdW-DF2's vibrations. The atoms condense by their elements' measured enthalpies of sublimation (CRC Handbook, 2000), and a compound forms from its elements in rev-vdW-DF2. It has no spin–orbit coupling, whose lowering of a heavy atom would put deposition further downhill. No rate or simulation uses it. Against the tabulated enthalpies of 12 reductions of gaseous halides and oxides by H₂, the mean absolute error was 0.46 eV (20% of the mean size) in ωB97M-V, 0.55 (23%) in ωB97M(2) and 0.35 (15%) in CCSD(T). So ωB97M-V missed our pass mark (0.5 eV and 15%). On the 26 reactions by which the slabs' methods were checked, the mean absolute error was 0.72 eV (21% of the mean size) in ωB97M-V, 0.85 (25%) in ωB97M(2) and 0.32 (9.4%) in CCSD(T). On the 3 that burn ligands, the mean absolute error was 1.68 eV (2.7% of the mean size) in ωB97M-V, 1.68 (2.7%) in ωB97M(2) and 0.32 (2.1%) in CCSD(T) (on the 1 that gave a value). No scored case had Rh or Ir.", "enthalpy_at_25_°C_eV": {"CCSD(T)": 2.07, "ωB97M-V": 1.44, "ωB97M(2)": 2.24}}}, "doses": [{"dose": "TiBr4", "sum": "TiBr4(g) + 4 Si* → TiSi2(s) + 2 SiBr2(g)", "steps": [{"step": "TiBr4(g) → TiBr4*", "rev-vdW-DF2": [-0.54, 0.0, 3.6, 3.6, 3.5], "r²SCAN+rVV10": [-0.53, 0.0, 3.6, 3.6, 3.5], "optB88-vdW": [-0.66, 0.0, 3.6, 3.6, 3.5], "RPBE": [0.25, 0.25, -3.3, -2.5, -2.0]}, {"step": "TiBr4* → TiBr3* + Br*", "note": "Its top is the highest of several saddles.", "rev-vdW-DF2": [-1.57, 0.06, 11.7, 11.8, 11.9], "r²SCAN+rVV10": [-1.75, 0.05, 11.8, 11.9, 11.9], "optB88-vdW": [-1.42, 0.07, 11.6, 11.8, 11.8], "RPBE": [-0.56, 0.31, 9.1, 9.6, 10.0], "bonds_at_the_saddle": "Ti–Br 2.37 Å", "log10_prefactor": 12.3}, {"step": "TiBr3* → TiBr2* + Br*", "rev-vdW-DF2": [-0.2, 0.49, 7.9, 8.8, 9.4], "r²SCAN+rVV10": [-0.24, 0.59, 6.8, 7.9, 8.7], "optB88-vdW": [-0.06, 0.59, 6.9, 8.0, 8.7], "RPBE": [-0.42, 0.17, 11.4, 11.7, 11.9], "bonds_at_the_saddle": "Ti–Br 3.22 Å", "log10_prefactor": 13.1}, {"step": "TiBr2* → TiBr* + Br*", "rev-vdW-DF2": [-0.33, 0.28, 9.4, 9.9, 10.3], "r²SCAN+rVV10": [-0.36, 0.19, 10.4, 10.8, 11.0], "optB88-vdW": [-0.31, 0.25, 9.8, 10.2, 10.5], "RPBE": [-0.35, 0.02, 12.2, 12.2, 12.2], "bonds_at_the_saddle": "Ti–Br 3.42 Å", "log10_prefactor": 12.4}, {"step": "TiBr* → Ti* + Br*", "rev-vdW-DF2": [0.62, 1.03, 1.2, 3.1, 4.5], "r²SCAN+rVV10": [0.61, 1.15, -0.1, 2.0, 3.5], "optB88-vdW": [0.7, 1.04, 1.1, 3.1, 4.4], "RPBE": [0.83, 1.34, -2.1, 0.3, 2.1], "bonds_at_the_saddle": "Ti–Br 2.99 Å", "log10_prefactor": 12.2}, {"step": "Br* + Si* → SiBr*", "times": "2", "rev-vdW-DF2": [0.23, 0.78, 4.1, 5.5, 6.5], "r²SCAN+rVV10": [0.28, 0.92, 2.6, 4.3, 5.5], "optB88-vdW": [0.28, 0.86, 3.3, 4.9, 6.0], "RPBE": [-0.01, 0.61, 5.9, 7.0, 7.8], "bonds_at_the_saddle": "Si–Br 2.79 Å", "log10_prefactor": 12.4}, {"step": "SiBr* + Br* → SiBr2*", "times": "2", "rev-vdW-DF2": [0.82, 1.05, 1.5, 3.5, 4.8], "r²SCAN+rVV10": [0.84, 1.22, -0.3, 2.0, 3.6], "optB88-vdW": [0.7, 0.91, 3.0, 4.7, 5.9], "RPBE": [0.67, 1.14, 0.5, 2.7, 4.1], "bonds_at_the_saddle": "Si–Br 2.73 Å", "log10_prefactor": 12.7}, {"step": "SiBr2* → SiBr2(g)", "times": "2", "rev-vdW-DF2": [2.17, 2.17, -5.1, -1.2, 1.4], "r²SCAN+rVV10": [2.56, 2.56, -9.2, -4.6, -1.5], "optB88-vdW": [2.13, 2.13, -4.6, -0.9, 1.7], "RPBE": [1.46, 1.46, 2.5, 5.0, 6.7], "log10_prefactor": 17.9}, {"step": "Ti* → Ti(s)", "reaction_energy_eV": {"rev-vdW-DF2": 0.47, "r²SCAN+rVV10": 0.6, "optB88-vdW": 0.43, "RPBE": 0.49}}, {"step": "1/2 Ti(s) + Si* → 1/2 TiSi2(s)", "times": "2", "reaction_energy_eV": {"rev-vdW-DF2": -0.81, "r²SCAN+rVV10": -0.82, "optB88-vdW": -0.71, "RPBE": -0.78}}]}, {"dose": "SiH4", "sum": "4 SiH4(g) → 8 H2(g) + 4 Si*", "steps": [{"step": "SiH4(g) → SiH4*", "times": "4", "rev-vdW-DF2": [-0.22, 0.0, 5.0, 4.8, 4.7], "r²SCAN+rVV10": [-0.21, 0.0, 4.9, 4.8, 4.7], "optB88-vdW": [-0.21, 0.0, 4.9, 4.7, 4.6], "RPBE": [0.32, 0.32, -0.7, 0.1, 0.7]}, {"step": "SiH4* → SiH3* + H*", "times": "4", "rev-vdW-DF2": [-1.15, 0.08, 12.1, 12.1, 12.1], "r²SCAN+rVV10": [-1.35, 0.06, 12.3, 12.3, 12.3], "optB88-vdW": [-1.08, 0.15, 11.4, 11.5, 11.6], "RPBE": [-1.04, 0.13, 11.5, 11.7, 11.8], "bonds_at_the_saddle": "Si–H 1.80 Å", "log10_prefactor": 12.8}, {"step": "SiH3* → SiH2* + H*", "times": "4", "rev-vdW-DF2": [-0.03, 0.55, 7.9, 8.8, 9.4], "r²SCAN+rVV10": [-0.17, 0.63, 7.0, 8.1, 8.9], "optB88-vdW": [0.05, 0.58, 7.6, 8.6, 9.2], "RPBE": [0.04, 0.59, 7.4, 8.4, 9.1], "bonds_at_the_saddle": "Si–H 2.31 Å", "log10_prefactor": 13.6}, {"step": "SiH2* → SiH* + H*", "times": "4", "rev-vdW-DF2": [-0.49, 0.2, 11.7, 12.0, 12.3], "r²SCAN+rVV10": [-0.51, 0.33, 10.4, 10.9, 11.3], "optB88-vdW": [-0.42, 0.29, 10.8, 11.3, 11.6], "RPBE": [-0.53, 0.17, 12.0, 12.3, 12.5], "bonds_at_the_saddle": "Si–H 2.15 Å", "log10_prefactor": 13.8}, {"step": "SiH* → Si* + H*", "times": "4", "rev-vdW-DF2": [0.02, 0.42, 8.8, 9.5, 10.0], "r²SCAN+rVV10": [-0.03, 0.46, 8.4, 9.2, 9.7], "optB88-vdW": [-0.03, 0.39, 9.2, 9.8, 10.2], "RPBE": [0.08, 0.49, 8.1, 8.9, 9.5], "bonds_at_the_saddle": "Si–H 2.14 Å", "log10_prefactor": 13.2}, {"step": "2 H* → H2*", "times": "8", "note": "Its top is the highest of several saddles.", "rev-vdW-DF2": [0.77, 0.95, 3.6, 5.5, 6.8], "r²SCAN+rVV10": [0.99, 1.16, 1.5, 3.7, 5.3], "optB88-vdW": [0.72, 0.92, 4.0, 5.9, 7.1], "RPBE": [0.57, 0.84, 4.9, 6.5, 7.7], "bonds_at_the_saddle": "H–H 0.77 Å", "log10_prefactor": 13.9}, {"step": "H2* → H2(g)", "times": "8", "rev-vdW-DF2": [0.05, 0.05, 11.1, 11.0, 11.0], "r²SCAN+rVV10": [0.04, 0.04, 11.2, 11.1, 11.0], "optB88-vdW": [0.06, 0.06, 11.0, 10.9, 10.9], "RPBE": [-0.01, 0.0, 11.7, 11.5, 11.4], "log10_prefactor": 11.5}]}]}, "competing_reactions": {"fastest_steps_of_each_reactant_and_ligand": {"TiBr4*": [{"step": "TiBr4* → TiBr4(g)", "rev-vdW-DF2": [0.54, 0.54, 11.5, 12.3, 12.8], "r²SCAN+rVV10": [0.53, 0.53, 11.5, 12.3, 12.8], "optB88-vdW": [0.66, 0.66, 10.1, 11.2, 11.9], "RPBE": [-0.25, 0.0, 13.0, 13.1, 13.1], "log10_prefactor": 17.0}, {"step": "TiBr4* → TiBr3* + Br*", "values": "as above"}, {"step": "TiBr4* + Si* → TiBr3* + SiBr*", "note": "Its top isn't a converged saddle, but is held where a learned potential's was.", "rev-vdW-DF2": [-1.34, 0.16, 10.3, 10.6, 10.8], "r²SCAN+rVV10": [-1.47, 0.2, 9.9, 10.3, 10.5], "optB88-vdW": [-1.14, 0.27, 9.2, 9.7, 10.0], "RPBE": [-0.56, 0.27, 9.1, 9.7, 10.0], "log10_prefactor": 12.1}], "SiH4*": [{"step": "SiH4* → SiH4(g)", "rev-vdW-DF2": [0.22, 0.22, 13.0, 13.1, 13.1], "r²SCAN+rVV10": [0.21, 0.21, 13.0, 13.1, 13.1], "optB88-vdW": [0.21, 0.21, 13.0, 13.1, 13.1], "RPBE": [-0.32, 0.0, 13.0, 13.1, 13.1], "log10_prefactor": 15.0}, {"step": "SiH4* → SiH3* + H*", "values": "as above"}, {"step": "SiH4* + Br* → SiH3* + HBr*", "note": "Its top is the highest of several saddles.", "rev-vdW-DF2": [0.6, 0.88, 4.1, 5.5, 6.5], "r²SCAN+rVV10": [0.61, 0.9, 3.8, 5.3, 6.4], "optB88-vdW": [0.63, 0.96, 3.2, 4.8, 5.9], "RPBE": [0.39, 0.81, 4.8, 6.1, 7.1], "bonds_at_the_saddle": "Si–H 2.13 Å, H–Br 1.74 Å", "log10_prefactor": 13.3}]}, "the_precursor_alone": {"about": "One dose and purge of the precursor on the clean face at 400 °C, in rev-vdW-DF2's simulation.", "gases_given_off_less_taken_up_per_nm2": {"TiBr4(g)": -1.8, "TiBr3(g)": 1.2, "SiBr2(g)": 0.012}, "left_on_each_nm2": {"Si*": 3.8, "Br*": 3.5, "TiBr*": 0.15}, "one_of_its_routes": "TiBr4(g) → TiBr3(g) + Br*", "steps": [{"step": "TiBr4(g) → TiBr4*", "values": "as above"}, {"step": "TiBr4* → TiBr3* + Br*", "values": "as above"}, {"step": "TiBr3* → TiBr3(g)", "rev-vdW-DF2": [2.66, 2.66, -8.8, -4.1, -0.8], "r²SCAN+rVV10": [2.61, 2.61, -8.3, -3.6, -0.4], "optB88-vdW": [2.64, 2.64, -8.6, -3.9, -0.7], "RPBE": [1.04, 1.04, 8.5, 10.2, 11.4], "log10_prefactor": 19.3}]}, "by_thermodynamics": {"about": "Each reactant's most favourable overall reaction by itself or with the film, whatever its rate, among the calculated solids and this network's gases, by rev-vdW-DF2's free energy at 300 °C.", "TiBr4": "none", "SiH4": {"reaction": "SiH4(g) → Si(s) + 2 H2(g)", "electronic energy, and free energy at 200, 300 and 400 °C with each gas at 1 bar, in eV": {"rev-vdW-DF2": [-0.24, -0.74, -0.84, -0.94], "r²SCAN+rVV10": [-0.18, -0.69, -0.78, -0.88], "optB88-vdW": [-0.2, -0.7, -0.8, -0.9], "RPBE": [0.0, -0.51, -0.6, -0.7]}, "agreement": "The functionals agree on the sign at 300 °C, where they differ by up to 0.24 eV, or 32% of its mean size."}}, "decomposition_in_the_gas": {"method": "Single points in Gaussian bases in our DFT code, on PBE0-D3(BJ) structures, for the single steps that a search with the learned potential OrbMol-v2 found likeliest. Saddles have transition-state theory's rates, and bonds that break without one a ceiling, from rejoining at every collision. The rates are for 10 Pa of the vapour in 100 Pa of N2, and are forward ones alone, so less is lost where the products rejoin. Surfaces, chains and routes of several steps aren't counted, and can be far faster. Against 5 measured rates of silanes' and aluminium alkyls' eliminations at high pressure, the rates were off by a mean factor of 18.1 in ωB97M-V, 19.8 in PBE0-D3(BJ) and 86.0 in r²SCAN-D4. As free-energy barriers, in ωB97M-V, 8 differences between them of over 0.2 eV (0.68 on average) were 29% off, and 100% had the right sign. So ωB97M-V missed our pass mark (tenfold, with differences under 50% off and 85% right in sign). No transition metal's rate was checked, nor the slowing at low pressure. These rates aren't in the simulation.", "TiBr4": {"fastest_at_400_°C": "TiBr4 → TiBr3 + Br", "doubts": ["Some of these results are doubtful; see the notes after them."], "log10 of a ceiling on the calculated channels' forward rate per second at 200, 300 and 400 °C": {"ωB97M-V": [-13.8, -9.1, -5.9], "PBE0-D3(BJ)": [-16.9, -11.6, -7.9], "r²SCAN-D4": [-20.5, -14.4, -10.3], "ωB97M(2)": [-18.9, -13.2, -9.3], "CCSD(T)": [-18.2, -12.6, -8.8]}, "notes_on_the_results": {"doubts": ["ωB97M-V's energy of TiBr4 → TiBr3 + Br is 44 kJ/mol below CCSD(T)'s 334 (both electronic), so the main value is unsure."]}}, "SiH4": {"fastest_at_400_°C": "SiH4 → SiH2 + H2", "doubts": ["This molecule is one of the check's. At 837 °C and high pressure, ωB97M-V's rate for single molecules is 7.4 times too slow."], "log10 of the calculated channels' forward rate per second at 200, 300 and 400 °C": {"ωB97M-V": [-13.9, -9.4, -6.3], "PBE0-D3(BJ)": [-14.8, -10.2, -6.9], "r²SCAN-D4": [-15.2, -10.5, -7.2], "ωB97M(2)": [-14.9, -10.2, -7.0], "CCSD(T)": [-14.4, -9.8, -6.7]}}}}, "simulated_growth": {"about": "Simulated every 25 °C. Growth is the metal's atoms a nm² in the last cycle, and counts from 0.15. It's unlimited, as in chemical vapour deposition, if it's over 30 or if a dose of the precursor by itself still deposits over a quarter as much after 200 to 1,900 s of it, on the shared steps, which lack any traps or routes that this cycle's add. That deposit may then still be changing, by tenfold or more. What one reactant deposits otherwise is named at about that share, and etching is a net loss of the metal. Such rates assume an endless supply of gas. Self-limited growth needn't be saturated, since the cycle may clear the residues that stop a reactant by itself. A window is where growth is self-limited, the metal's share of the deposit is within 9 at.% of the film's, the precursor doesn't go on depositing with its residues, and no foreign solid is named. One is named only if it's favoured at the end of every dose (in unlimited growth, of the precursor's), among the elements and the incomplete set of compounds, nearly all binary, that were calculated. The face also has to hold over one atom a nm² of each of its foreign elements, even if only in whole ligands, so a solid may be favoured within a window too. Of several, the one that gains most for each of its atoms is named, though another may be more stable. All four functionals put every checked deposition from a halide, a carbonyl or RuO4 too far uphill, by about half of its enthalpy's mean size, so a lack of growth, or etching, may be false even where they agree.", "rev-vdW-DF2": {"°C": [100, 150, 200, 250, 300, 350, 400], "Ti in a cycle": [0, 0, 0.028, 0.24, 0.9, 1.3, 1.7], "Si in a cycle": [0, 0, 0.055, 0.48, 1.8, 2.7, 3.4], "Ti from the precursor alone": [0.011, 0, 0, 0, -0.0072, -0.012, "etches all within reach"], "still_changing_in_the_last_cycle": "100 °C", "at_225_°C_where_the_cycles_give_no_growth": {"left_on_each_nm2": {"Si*": 14, "Br*": 5.4, "SiBr*": 0.12}, "most_limiting_step": "SiBr2* → SiBr2(g), in the dose and purge of SiH4. Its barrier on the bare face is 2.17 eV. Made ten times faster both ways, it raises the growth a few cycles later from 0.096 to 0.2, the most of 9 tried that pile up no residue. Over the last 20 of 200 more cycles the mean growth is 0.2 with that haste, and 0.096 without."}}, "r²SCAN+rVV10": {"°C": [100, 150, 200, 250, 300, 350, 400], "Ti in a cycle": [0, 0, 0, 0.015, 0.12, 0.47, 0.85], "Si in a cycle": [0, 0, 0, 0.029, 0.25, 0.93, 1.7], "Ti from the precursor alone": [0, 0.012, 0, -0.019, -0.022, "etches all within reach", "etches all within reach"], "at_300_°C_where_the_cycles_give_no_growth": {"left_on_each_nm2": {"Si*": 15, "Br*": 5.2, "SiBr*": 0.088}, "most_limiting_step": "SiBr2* → SiBr2(g), in the dose and purge of SiH4. Its barrier on the bare face is 2.56 eV. Made ten times faster both ways, it raises the growth a few cycles later from 0.12 to 0.26, the most of 10 tried that pile up no residue. Over the last 20 of 200 more cycles the mean growth is 0.26 with that haste, and 0.12 without."}}, "optB88-vdW": {"°C": [100, 150, 200, 250, 300, 350, 400], "Ti in a cycle": [0, 0, 0.024, 0.21, 0.51, 0.79, 1.6], "Si in a cycle": [0.007, 0, 0.049, 0.42, 1.0, 1.6, 3.1], "Ti from the precursor alone": [0, 0, 0, 0, -0.012, "etches all within reach", "etches all within reach"], "at_225_°C_where_the_cycles_give_no_growth": {"left_on_each_nm2": {"Si*": 14, "Br*": 5.4, "SiBr*": 0.076}, "most_limiting_step": "SiBr2* → SiBr2(g), in the dose and purge of SiH4. Its barrier on the bare face is 2.13 eV. Made ten times faster both ways, it raises the growth a few cycles later from 0.087 to 0.18, the most of 8 tried that pile up no residue. Over the last 20 of 200 more cycles the mean growth is 0.18 with that haste, and 0.087 without."}}, "RPBE": {"outcomes": {"50 to 650 °C": "no growth of TiSi2"}, "°C": [100, 150, 200, 250, 300, 350, 400], "Ti in a cycle": [0, 0, 0, 0, 0, 0, 0], "Si in a cycle": [0, 0, 0, 0, 0.017, 0, 0], "Ti from the precursor alone": [0, 0, 0, 0, 0, 0, 0], "at_400_°C_where_the_cycles_give_no_growth": {"left_on_each_nm2": {"Si*": 9.9}, "most_limiting_step": "TiBr4* → TiBr3* + Br*, in the dose and purge of TiBr4. Its barrier on the bare face is 0.31 eV. Made ten times faster both ways, it raises the growth a few cycles later from 0.00018 to 0.0018, the most of 12 tried that pile up no residue. Over the last 20 of 200 more cycles the mean growth is 0.0017 with that haste, and 0.00018 without."}}, "rev-vdW-DF2, if every adsorbate crowds every other": {"50 to 325 °C": "no growth of TiSi2", "425 to 650 °C": "no growth of TiSi2"}}, "one_simulated_cycle": {"about": "Cycle 4 of rev-vdW-DF2's simulation at 325 °C, on each nm². Only the largest amounts are given.", "doses": [{"dose": "TiBr4", "gases_given_off_less_taken_up": {"TiBr4(g)": -1.3, "SiBr2(g)": 1.1, "TiBr3(g)": 0.01}, "left_after_its_purge": {"Si*": 9.1, "Br*": 5.1, "SiBr*": 1.9}, "change_in_solids": {"TiSi2(s)": 1.3}}, {"dose": "SiH4", "gases_given_off_less_taken_up": {"H2(g)": 10, "SiH4(g)": -5.3, "SiBr2(g)": 1.6, "TiBr4(g)": 0.0079}, "left_after_its_purge": {"Si*": 15, "Br*": 3.8}, "change_in_solids": {}}]}, "simulated_window_up_to_400_°C": {"rev-vdW-DF2": "250 to 400 °C", "r²SCAN+rVV10": "325 to 400 °C", "optB88-vdW": "250 to 400 °C", "RPBE": "none", "agreement": "The functionals disagree on whether there is one.", "rev-vdW-DF2, if every adsorbate crowds every other": "350 to 400 °C", "rev-vdW-DF2, if a metal atom can join or leave the film with one halogen, as at a kink": "250 to 400 °C"}}